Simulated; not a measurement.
{"formula": "Lu2HfIr3", "space_group": "P4/mmm", "property": "Mössbauer parameters", "of": {"nucleus": "193Ir"}, "method": {"name": "r²SCAN", "program": "dft", "known_error": "These runs use's own PAW data, which differ from the ground state's."}, "notes": ["Spin–orbit coupling is left out, which can move the gradients at and beside Lu, Hf and Ir. In our tests it moved some heavy elements' by next to nothing, and Bi's in Bi₂Se₃ by over half."], "caution": "Some of these results are doubtful; see the notes after them.", "values": {"sites": {"Ir1": {"isomer_shift_mm_per_s": 1.23, "quadrupole_splitting_mm_per_s": 2.18, "Vzz_1e21_V_per_m2": 14.1, "asymmetry": 0, "Vzz_axis": "along c"}, "Ir2": {"isomer_shift_mm_per_s": 1.09, "quadrupole_splitting_mm_per_s": -0.31, "Vzz_1e21_V_per_m2": -2.03, "asymmetry": 0, "Vzz_axis": "along c"}}, "mean_isomer_shift_mm_per_s": 1.14}, "structure": {"cell": {"a": 3.226, "c": 10.524}, "sites": [["Lu", "2g", 0, 0, 0.333], ["Hf", "1a", 0, 0, 0], ["Ir", "1d", 0.5, 0.5, 0.5], ["Ir", "2h", 0.5, 0.5, 0.1516]], "relaxed_in": "r²SCAN", "starting_structure": "a guess, made by putting other elements into another crystal's structure, and relaxing or resizing it with learned potentials"}, "ground_state": {"method": "r²SCAN", "program": "dft", "energy_above_hull_meV_per_atom": 2, "magnetic_order": "none"}, "notes_on_the_results": {"notes": ["The parameters are for atoms at rest. Velocities are for the γ ray of 73 keV. The splitting has the sign of eQVzz, for the ground level's tabulated quadrupole moment Q of +751 mb (Stone, IAEA, INDC(NDS)-0833, 2021). A site's number counts its element's sites in the structure's order.", "At Ir2, a coarser mesh of k-points changes the quadrupole splitting by 0.03 mm/s.", "By Löwdin's projections in the DFT code, Ir1's d orbitals hold 8.07 electrons, and dxy + dx²−y² − (dxz + dyz)/2 − dz² is −0.11, with z along the axis of Vzz; Ir2's d orbitals hold 8.04 electrons, and dxy + dx²−y² − (dxz + dyz)/2 − dz² is −0.09, with z along the axis of Vzz. These counts move charge from anions to cations, so they compare only between sites with like neighbours, and to about 0.03 electron. A positive imbalance makes Vzz more positive, but uneven p orbitals, which aren't counted, often outweigh it.", "The isomer shift is against Ir metal, from the density at the nucleus by a straight line that is fitted to the measured shifts of 7 sites. So few sites make the known error itself unsure, and five of them are complex ions, which we calculated in salts of our own choice."]}, "run_times": {"this_property": ["r²SCAN single point with electric field gradients (6 atoms, 3,610 k-points): 2.1 min on 4 vCPUs (Intel Xeon).", "r²SCAN single point with electric field gradients on a coarser k-mesh as a check (6 atoms, 1,600 k-points): 43 s on 4 vCPUs (Intel Xeon).", "r²SCAN single point (6 atoms, 768 k-points): 30 s on 4 vCPUs (Intel Xeon).", "Together these used 13 vCPU-minutes."]}}